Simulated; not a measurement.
{"formula": "MgNi4Sn", "space_group": "F-43m", "property": "Bader charges", "method": {"name": "r²SCAN, with Bader's analysis of the density", "program": "our DFT code", "known_error": "In our tests on over 100 crystals, our DFT code's and VASP's mean charges of an element differed by 0.01 e in the median, and by about 0.3 e at most, in perchlorates, where our DFT code's match a calculation with all the electrons."}, "notes": ["A Bader charge is not an oxidation state: in a salt it's usually smaller, and in an alloy it also counts how the atoms share the space.", "Our own script averages the atoms' charges, and gives any maximum of the density on a bond between two like atoms of a non-metal or metalloid to those atoms.", "Electrons between the atoms, as in an electride, count as an atom's unless the density has a maximum there.", "The values leave out spin–orbit coupling."], "values": {"mean_charges_e": {"Mg": 1.63, "Ni": -0.45, "Sn": 0.19}, "mean_basin_volumes_Å3": {"Mg": 5.4, "Ni": 13.5, "Sn": 19.2}}, "structure": {"cell": {"a": 6.8}, "sites": [["Mg", "4a", 0, 0, 0], ["Ni", "16e", 0.6249, 0.6249, 0.6249], ["Sn", "4c", 0.25, 0.25, 0.25]], "relaxed_in": "r²SCAN", "starting_structure": "a calculated one from the Alexandria database"}, "ground_state": {"method": "r²SCAN", "program": "our DFT code", "energy_above_hull_meV_per_atom": 61, "magnetic_order": "none"}, "run_times": {"this_property": ["Our DFT code, r²SCAN single point with Bader charges (6 atoms, 10×10×10 k-mesh): 13 s on 4 vCPUs (AMD EPYC)."]}}